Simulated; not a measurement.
{"formula": "Ru6ZnAl5", "space_group": "Immm", "property": "optical response and colour of a metal", "method": {"name": "r²SCAN", "program": "dft", "known_error": "In our tests on 21 metals, its reflectance near 633 nm missed the measured one by 4 percentage points in the median, but by 19 to 28 in copper, TiN and AuAl₂, and in an earlier test by 38 in VN."}, "notes": ["The spectrum is that of independent particles, without local fields or spin–orbit coupling. The free electrons' damping isn't calculated, but taken as 0.1 eV. The transitions between bands are smeared by 0.1 eV, and their lifetimes, which would smooth peaks and dips, are left out.", "A reflectance is a flat surface's at normal incidence, and the colour is that of its mirror reflection in daylight. They and ε are means over polarisations. The film is free-standing and has that mean ε, and the sunlight is AM1.5G. The sphere is far smaller than the wavelength, and a value for a range is a mean over photon energy. The dip is the lowest clear local minimum from 390 to 750 nm, and its place is only rough.", "The lowest plasmon is taken as the first energy at which ε₁ rises through zero with an ε₂ under 2, or under 5 if that zero is sharp. The strongest peak of energy loss can lie far higher. Over 8 eV ε₁ often grazes zero, so the plasmon can be many eV wide, and another zero could have counted. Its energy hasn't been tested against measurement."], "structure": {"cell": {"a": 4.222, "b": 5.96, "c": 12.666}, "sites": [["Ru", "4g", 0, 0.2495, 0], ["Ru", "8l", 0, 0.2502, 0.3332], ["Zn", "2b", 0, 0.5, 0.5], ["Al", "2c", 0.5, 0.5, 0], ["Al", "4i", 0, 0, 0.1673], ["Al", "4j", 0.5, 0, 0.3336]], "relaxed_in": "r²SCAN", "starting_structure": "a calculated one from the Alexandria database"}, "values": {"unscreened_plasma_energy_of_free_electrons_eV": 6.17, "least_unscreened_plasma_energy_over_polarisations_eV": 5.79, "polarisation_of_plasmon_and_onset": "along a", "lowest_plasmon_eV": 20.77, "interband_onset_eV": null, "reflectance_percent": {"450 nm": 34, "550 nm": 31, "633 nm": 72, "650 nm": 78}, "permittivity_at_633_nm": {"ε1": -6.1, "ε2": 3.2}, "dip_in_reflectance": {"wavelength_nm": 520, "reflectance_percent": 25}, "interband_ε2": {"0.5 eV": 84, "0.75 eV": 25, "1 eV": 10, "1.25 eV": 4.8, "1.5 eV": 2.6, "2 eV": 2.8, "3 eV": 11, "5 eV": 5.4}, "plasmonic_quality_−ε1/ε2_at_633_nm": 1.9, "colour_CIELAB": {"L*": 69, "a*": 31, "b*": 8, "C*": 31}, "sunlight_absorbed_by_an_opaque_piece_percent": 29, "daylight_through_a_10_nm_film_percent": 63, "width_of_hyperbolic_range_eV": 0.0, "absorption_of_a_small_sphere_in_water_um2_per_um3": {"400 to 700 nm": 28, "700 to 1350 nm": 1.8}, "mean_interband_ε2_from_800_to_2500_nm": 18}, "ground_state": {"method": "r²SCAN", "program": "dft", "energy_above_hull_meV_per_atom": 46, "magnetic_order": "none"}, "notes_on_the_results": {"notes": ["The free electrons' plasma energy is 6.17 eV (6.5 along a, 6.2 along b and 5.8 along c). The plasmon is given for light polarised along a, where the crystal conducts best. That polarisation's ε₁ first rises through zero at 2.28 eV, but with an ε₂ of 4.2 that is too damped to count as a plasmon. With such a loss a zero counts only if its width is under a fifth of its energy, and this one's width is 0.50 eV. The lowest zero that is sharp, or has little loss, is the plasmon at 20.77 eV.", "Up to 8 eV, the mean ε₂ of the transitions between bands has local peaks of 11 at 3.1 eV and 9.7 at 7.0 eV. For light polarised along a, the ε₂ of the transitions between bands is already over 1 at 0.3 eV, the lowest energy that is looked at, so no onset is given. A clear window, in which it stays under 1 just above the plasmon, is looked for only where the plasmon lies under 5 eV.", "Between 0.5 and 5 eV, a small sphere of it in water absorbs with its most prominent peak at 2.08 eV, where its cross-section for each volume is 63 μm² per μm³ and ε is −3.6 + 3.5i for the polarisation that absorbs most. By 5 eV that cross-section has risen further, to 88. The sphere's plasmon needs ε₁ near −3.5 and a small ε₂."]}, "run_times": {"this_property": ["r²SCAN single point with independent-particle optics (12 atoms, 432 k-points, 146 bands, k·p interpolation between the k-points): 3.6 min on 4 vCPUs (AMD EPYC)."]}}